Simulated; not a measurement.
{"title": "A matched pair for the selective deposition of HfO₂: Hf(NEtMe)₄, with hexyne as the inhibitor, on Ru(0001) and on HfO₂", "precursor": "Hf(NEtMe)₄ [tetrakis(ethylmethylamido)hafnium]", "inhibitor": "hexyne [3-hexyne]", "co-reactant": "H₂O [water]", "series": ["Selective deposition: each precursor, after hexyne [3-hexyne], on two surfaces. The first is bare Ru(0001), and the second is amorphous HfO₂ with 6.7 OH per nm²", "Selective deposition: Hf(NEtMe)₄ [tetrakis(ethylmethylamido)hafnium], after each inhibitor, on two surfaces. The first is bare Ru(0001), and the second is amorphous HfO₂ with 6.7 OH per nm²"], "method": "Plane-wave PAW DFT, on periodic slabs. Learned potentials quenched any glass and proposed the poses and paths, and r²SCAN+rVV10 refined the lowest, so it gives the structures, bond lengths and charges. The other functionals' energies are single points on those structures, with hybrids only where the slab has a gap. A lower pose or path may exist, and only a few sorts of first reaction were searched. On a layer those were up to three sorts at what is left of the surface, and one attack on the inhibitor.", "known_errors": "Such calculations failed our test of whether they predict a measured selectivity. A kinetic rule, which we fixed beforehand, turned their energies into a call of growth on one surface, on the other, or with no selectivity. It was right for 22 of 50 published cases (44%), where always saying “no selectivity” is right for 25. Of the 25 selective cases it got 6 and had 3 backwards, and it called 9 of the other 25 selective. Where all the functionals agreed it was right for 19 of 38. On 24 further cases it got 11, as does that same guess. This tests the slabs, the energies and that rule together, and says nothing of any one energy's accuracy. The simpler comparisons of rates that are given here weren't tested themselves, and neither they nor the methods' agreement should be read as a forecast of whether or where a film grows. Each surface is one small, ideal patch, which is taken to stay as it is. A rate is that of the most reactive site that was found, however scarce, so a face with few such sites can seem as reactive as one with many. Steps, grain boundaries, dirt, later reactions, the precursor's decomposition in the gas and the growth of nuclei are left out, so a ratio of first steps' rates isn't a film's selectivity. This method's transition states missed our check against measurements: r²SCAN+rVV10 put 18 of 19, mostly of small molecules on silicon and metals, lower against the gas than experiments do, and was off by 0.38 eV on average (76% of their mean size, or 3.7 decades in a rate at 250 °C), and rev-vdW-DF2 by 0.30 eV (59%). A second check judged r²SCAN+rVV10's mean errors by pass marks that we fixed beforehand. Its measurements are mostly of small molecules, and its desorptions mostly of weakly bound ones, near 200 K. The 55 free-energy barriers to desorption from metals were 22% off, mostly too high, which passes, but is no better than guessing one value for all (rev-vdW-DF2 was 30% off, mostly too low, and misses). Without Au and Ag r²SCAN+rVV10's error is 32%, which would miss. The 31 on bare oxides and graphite were 18% off, which passes (rev-vdW-DF2 was 29% off, and misses). The 20 prefactors of desorption were 1.5 decades off, mostly too high, which only just passes, but is no better than guessing one value for all. The 16 free-energy barriers to a first reaction on metals were 26% off, mostly too low, which misses (rev-vdW-DF2 was 26% off, mostly too low, and misses). The 14 free-energy barriers to a layer's decomposition on metals were 51% off, mostly too high, which misses, and is no better than guessing one value for all (rev-vdW-DF2 was 50% off, and misses). The worst was four times too high, in a perfect layer that left its fragments no free site, and 3 more layers gave no value. The 10 chances that a precursor reacts at a collision were 4.2 decades off, too high in 8, which misses, and is no better than guessing one value for all (rev-vdW-DF2 was 4.0 decades off, too high in 8, and misses). About half of those references are our estimates from the dose that saturates a face, whereas the calculation is for its best site. The 12 chances that H₂ or CH₄ reacts at a collision with a metal were 1.6 decades off, too high in 12, which passes (rev-vdW-DF2 was 1.0 decades off, too high in 10, and passes). The 43 full layers' densities were 27% off, which misses. On metals the outcome was right for 42 of 43 molecules that react on heating, and 18 of 27 that leave whole, which misses. Another 5 of its slowest cases hadn't ended. No rate was checked for a precursor of Mo, Ru or Hf, on a native oxide, or for any precursor on a layer.", "definitions": "Energies are electronic ones, in eV, with no zero-point term. A binding energy, a top and a reaction energy count from the surface and the molecule apart, and are negative where they lie lower. A reaction's top is its highest saddle, or what stands in for one, and its products may lie higher still. Its barrier is that top above the whole molecule's bound state, as it's given. No barrier was searched between that state and the gas or a path's start, so the desorption barrier is taken as the binding's size. A reaction's values are those of the site where its path was followed, and its product may lie lower at another. A table of the fastest reaction's rates takes each method's own fastest at each temperature. But on a layer each reaction's way in from the gas was followed too, and gives the top where it's the harder step. A layer's loss counts from the intact layer, with any co-reactant apart. It's that of one of the better-held molecules, so a weaker one may go sooner, and the last ones later. A method that has no value for it is given r²SCAN+rVV10's in the fates. Those and the uptakes are a freshly dosed layer's, before any co-reactant. A star marks what is bound to the surface, and ·H a molecule or ligand that has taken up a hydrogen.", "rates": {"about": "Rates are by transition-state theory, from each named method's energies on r²SCAN+rVV10's structures, with a value for each temperature. The spread is the range of the methods' logarithms. rev-vdW-DF2 and optB88-vdW are close kin, so their agreement shows little. Gases are ideal, with their translation, rigid rotation, symmetry number and spin. Calculated vibrations are r²SCAN+rVV10's harmonic ones, of the whole molecule and of the surface's light atoms that it engages. A small imaginary one counts as real, and any under 50 cm⁻¹ is raised to that. Estimated vibrations come from a rule of ours, which turns a gas's rigid motions into soft vibrations and is fitted to calculated ones, so their prefactors are only typical ones. On 919 calculated states, most of them outside that fit, it misses the free energy's thermal part by 12% on average (about 13-fold in a rate at 280 °C), and by far more with bulky ligands, so it's shifted to match a like calculated state where there is one. For a bulky precursor that is bonded or reacting on an insulator's layer, that shift instead comes from fits of ours to how tightly its structure is held, made on about 4,000 calculated states. With each face left out in turn, they miss those states' thermal part by 5% on average (about threefold in a rate at 250 °C). They're less sure in the most crowded states, and at a top that is no saddle. On a conductor's layer the same fits are used, and are less sure, since they were made on insulators. They're corrected there by half of their mean miss on the clean face, for that precursor or else for others. Every site is taken to cover 0.2 nm², to match the calculated one, to ignore its neighbours and to trap each molecule that strikes it while it's empty. Desorption follows from that by detailed balance. “At once” marks a constant over kT/h, about 10¹³ s⁻¹, where this theory fails and no spread is given. A reaction's rate is how fast an unreacted site is converted for good, if that were its only reaction. A product can fall back until its by-product leaves, or until a further step uses it up, which is assumed to take a second. Only the time that a site spends unreacted is counted, so a rate can exceed that step's. A layer's group that leaves as a molecule counts as lost only once it's in the gas. An H atom that splits off an arriving molecule on a metal is assumed not to return. The rate includes the wait for a molecule, so it can't exceed the collisions, and methods that all reach that limit may still differ on the barrier. Tunnelling, other conformers and a weakly bound molecule's free gliding are left out, so the spread isn't the whole error. These are single steps on an ideal face, and not rates of growth.", "celsius": [150, 250, 350], "pressures_Pa": {"precursor": 10, "inhibitor": 100, "co-reactant": 100}}, "surfaces": {"Ru(0001)": {"is": "bare Ru(0001)", "work_function_eV": {"r²SCAN+rVV10": 5.15}}, "HfO₂": {"is": "amorphous HfO₂ with 6.7 OH per nm²", "note": "This is one patch of 1.2 nm² of one glass, whose sites differ from each other and from other patches'.", "slab's_band_edges_from_the_vacuum_eV": {"r²SCAN+rVV10": {"highest_filled": -5.69, "lowest_empty": -1.4}, "HSE06-D3(BJ)": {"highest_filled": -6.39, "lowest_empty": -1.07}}}}, "precursor_on_the_clean_surfaces": {"Ru(0001)": {"cell": "1.01 nm², 64 atoms before the gas, 3×3 k-points and 510 eV", "doubts": ["Some of these results are doubtful; see the notes after them."], "whole_molecule": {"held_by": "3 bonds between its Hf and the face's Ru and 3 bonds between its N and the face's Ru", "shortest_distances_Å": {"its Hf to the face's Ru": 2.86, "its N to the face's Ru": 2.24}, "its_most_stretched_bond": "Hf–N, by 5%", "bader_charge_of_the_bound_molecule_e": 0.02, "binding_energy_eV": {"r²SCAN+rVV10": -3.86, "rev-vdW-DF2": -3.09, "optB88-vdW": -3.1, "spread": "0.77 eV (20%)"}, "vibrations": "calculated", "desorption": {"log10_prefactor_per_second_at_250_C": 23.8, "log10_rate_constant_per_second": {"r²SCAN+rVV10": [-22.4, -13.5, -7.6], "rev-vdW-DF2": [-13.2, -6.1, -1.3], "optB88-vdW": [-13.3, -6.2, -1.4], "spread": [9.2, 7.4, 6.3]}}}, "fastest_reaction_by_r²SCAN+rVV10_at_250_C": {"equation": "Hf(NEtMe)₄ → C₁₂H₃₁HfN₄* + H*, by C–H scission", "doubts": ["Some of these results are doubtful; see the notes after them."], "sort": "scission of one of its C–H bonds", "lengths_at_its_top_Å": {"C–H, parting": 1.52}, "bader_charge_of_the_gas's_atoms_at_its_end_e": -0.46, "barrier_eV": {"r²SCAN+rVV10": 0.4, "rev-vdW-DF2": 0.39, "optB88-vdW": 0.47, "spread": "0.08 eV (20%)"}, "top_eV": {"r²SCAN+rVV10": -3.46, "rev-vdW-DF2": -2.7, "optB88-vdW": -2.62, "spread": "0.84 eV (24%)"}, "vibrations": "calculated", "log10_prefactor_per_second_at_250_C": 13.1, "notes_on_the_results": {"doubts": ["On its path the molecule comes near its periodic image, so the values include that contact."]}}, "log10_rate_of_the_fastest_reaction_per_site_per_second": {"r²SCAN+rVV10": [4.1, 4.1, 4.0], "rev-vdW-DF2": [4.1, 4.1, 4.0], "optB88-vdW": [4.1, 4.1, 4.0], "spread": [0.0, 0.0, 0.0]}, "other_reactions": [{"equation": "Hf(NEtMe)₄ → Hf(NEtMe)₃* + NEtMe*", "doubts": ["Some of these results are doubtful; see the notes after them."], "notes_on_the_results": {"doubts": ["At 250 °C its product mostly falls back.", "Its top is a saddle that a separate search of ours found, and wasn't converged again here.", "On its path the molecule comes near its periodic image, so the values include that contact."]}}], "notes_on_the_results": {"doubts": ["The bound molecule comes within 2.4 Å of its periodic image, so its energy includes that contact."]}}, "HfO₂": {"cell": "1.19 nm², 105 atoms before the gas, 1×1 k-points and 540 eV", "doubts": ["Some of these results are doubtful; see the notes after them."], "whole_molecule": {"held_by": "1 bond between its Hf and the face's O, 1 bond between its N and the face's Hf and 1 hydrogen bond between its N and the face's H", "shortest_distances_Å": {"its Hf to the face's O": 2.15, "its N to the face's Hf": 2.41, "its N to the face's H": 1.9}, "its_most_stretched_bond": "Hf–N, by 13%", "bader_charge_of_the_bound_molecule_e": 0.06, "binding_energy_eV": {"r²SCAN+rVV10": -2.19, "rev-vdW-DF2": -1.8, "optB88-vdW": -2.23, "HSE06-D3(BJ)": -2.26, "ωB97M-V": -2.36, "spread": "0.56 eV (26%)"}, "vibrations": "calculated", "desorption": {"log10_prefactor_per_second_at_250_C": 23.3, "log10_rate_constant_per_second": {"r²SCAN+rVV10": [-1.6, 3.2, 6.4], "rev-vdW-DF2": [3.2, 7.0, 9.6], "optB88-vdW": [-2.0, 2.9, 6.1], "HSE06-D3(BJ)": [-2.3, 2.6, 5.9], "ωB97M-V": [-3.5, 1.6, 5.1], "spread": [6.7, 5.4, 4.5]}}}, "fastest_reaction_by_r²SCAN+rVV10_at_250_C": {"equation": "O–H* + Hf(NEtMe)₄ → O–Hf(NEtMe)₃* + HNEtMe", "doubts": ["Some of these results are doubtful; see the notes after them."], "sort": "exchange of its NEtMe with the face's O–H", "lengths_at_its_top_Å": {"O–H, parting": 1.12, "H–N, forming": 1.46, "Hf–O, forming": 2.67}, "barrier_eV": {"r²SCAN+rVV10": 0.04, "rev-vdW-DF2": 0.04, "optB88-vdW": 0.05, "HSE06-D3(BJ)": 0.07, "ωB97M-V": 0.11, "spread": "0.07 eV"}, "top_eV": {"r²SCAN+rVV10": -2.16, "rev-vdW-DF2": -1.76, "optB88-vdW": -2.18, "HSE06-D3(BJ)": -2.19, "ωB97M-V": -2.25, "spread": "0.49 eV (23%)"}, "reaction_energy_with_the_by_product_in_the_gas_eV": {"r²SCAN+rVV10": -2.32, "rev-vdW-DF2": -1.95, "optB88-vdW": -2.33, "HSE06-D3(BJ)": -2.55, "ωB97M-V": -2.5, "spread": "0.60 eV (26%)"}, "vibrations": "calculated", "log10_prefactor_per_second_at_250_C": 12.3, "notes_on_the_results": {"doubts": ["On its path the molecule comes near its periodic image, so the values include that contact."]}}, "log10_rate_of_the_fastest_reaction_per_site_per_second": {"r²SCAN+rVV10": [4.1, 4.1, 4.0], "rev-vdW-DF2": [4.1, 4.1, 4.0], "optB88-vdW": [4.1, 4.1, 4.0], "HSE06-D3(BJ)": [4.1, 4.1, 4.0], "ωB97M-V": [4.1, 4.1, 4.0], "spread": [0.0, 0.0, 0.0]}, "other_reactions": [{"equation": "Hf(NEtMe)₄ → HfC₁₂H₃₂N₄(H)*, with what it took from the face in brackets", "doubts": ["Its top is the highest structure on the lowest way through all that DFT's search calculated, and may be no true saddle."]}, {"equation": "Hf(NEtMe)₄ → Hf(NEtMe)₃* + NEtMe*", "notes_on_the_results": {"doubts": ["At 250 °C its product mostly falls back."]}}], "notes_on_the_results": {"doubts": ["The bound molecule comes within 2.6 Å of its periodic image, so its energy includes that contact.", "The face has rearranged under the bound molecule, in that 1 of its Hf–O bonds parted. The binding includes that, and no barrier to it was searched for."]}}}, "inhibitor_on_the_clean_surfaces": {"Ru(0001)": {"cell": "1.01 nm², 64 atoms before the gas, 3×3 k-points and 510 eV", "whole_molecule": {"held_by": "6 bonds between its C and the face's Ru", "shortest_distances_Å": {"its C to the face's Ru": 2.1}, "its_most_stretched_bond": "C–C, by 18%", "bader_charge_of_the_bound_molecule_e": -0.62, "binding_energy_eV": {"r²SCAN+rVV10": -3.57, "rev-vdW-DF2": -3.21, "optB88-vdW": -3.04, "spread": "0.53 eV (15%)"}, "vibrations": "calculated", "desorption": {"log10_prefactor_per_second_at_250_C": 18.8, "log10_rate_constant_per_second": {"r²SCAN+rVV10": [-23.7, -15.5, -10.0], "rev-vdW-DF2": [-19.3, -12.0, -7.1], "optB88-vdW": [-17.3, -10.4, -5.7], "spread": [6.4, 5.1, 4.3]}}}, "fastest_reaction_by_r²SCAN+rVV10_at_250_C": {"equation": "hexyne → C₆H₉* + H*, by C–H scission", "doubts": ["Some of these results are doubtful; see the notes after them."], "sort": "scission of one of its C–H bonds", "lengths_at_its_top_Å": {"C–H, parting": 1.59}, "bader_charge_of_the_gas's_atoms_at_its_end_e": -0.98, "barrier_eV": {"r²SCAN+rVV10": 0.36, "rev-vdW-DF2": 0.35, "optB88-vdW": 0.42, "spread": "0.07 eV (19%)"}, "top_eV": {"r²SCAN+rVV10": -3.21, "rev-vdW-DF2": -2.86, "optB88-vdW": -2.62, "spread": "0.59 eV (18%)"}, "reaction_energy_eV": {"r²SCAN+rVV10": -3.83, "rev-vdW-DF2": -3.44, "optB88-vdW": -3.21, "spread": "0.62 eV (16%)"}, "vibrations": "calculated", "log10_prefactor_per_second_at_250_C": 13.2, "notes_on_the_results": {"doubts": ["By r²SCAN+rVV10 at 250 °C its H could return within a second, so its rate holds only if that H is carried off.", "Its reaction energy is that of a lower form of the product, to which no way was calculated."]}}, "log10_rate_of_the_fastest_reaction_per_site_per_second": {"r²SCAN+rVV10": [5.5, 5.4, 5.4], "rev-vdW-DF2": [5.5, 5.4, 5.4], "optB88-vdW": [5.5, 5.4, 5.4], "spread": [0.0, 0.0, 0.0]}}, "HfO₂": {"cell": "1.19 nm², 105 atoms before the gas, 1×1 k-points and 540 eV", "whole_molecule": {"held_by": "no bond or hydrogen bond, going by distances", "shortest_distances_Å": {"its C to the face's Hf": 2.91}, "bader_charge_of_the_bound_molecule_e": 0.02, "binding_energy_eV": {"r²SCAN+rVV10": -0.95, "rev-vdW-DF2": -0.77, "optB88-vdW": -1.01, "HSE06-D3(BJ)": -1.05, "ωB97M-V": -1.04, "spread": "0.28 eV (29%)"}, "vibrations": "calculated", "desorption": {"log10_prefactor_per_second_at_250_C": 17.0, "log10_rate_constant_per_second": {"r²SCAN+rVV10": [6.9, 8.8, 10.1], "rev-vdW-DF2": [9.0, 10.6, 11.6], "optB88-vdW": [6.2, 8.3, 9.6], "HSE06-D3(BJ)": [5.7, 7.9, 9.3], "ωB97M-V": [5.9, 8.0, 9.4], "spread": [3.3, 2.7, 2.3]}}}, "fastest_reaction_by_r²SCAN+rVV10_at_250_C": {"equation": "O–H* + hexyne → O–(hexyne·H)*", "doubts": ["Some of these results are doubtful; see the notes after them."], "sort": "addition of the face's O–H across its C≡C bond", "lengths_at_its_top_Å": {"O–H, parting": 0.99, "O–H, forming": 1.73, "O–C, forming": 2.08}, "bader_charge_of_the_gas's_atoms_at_its_end_e": 0.55, "barrier_eV": {"r²SCAN+rVV10": 1.72, "rev-vdW-DF2": 1.65, "optB88-vdW": 1.7, "HSE06-D3(BJ)": 1.89, "ωB97M-V": 1.97, "spread": "0.32 eV (19%)"}, "top_eV": {"r²SCAN+rVV10": 0.77, "rev-vdW-DF2": 0.88, "optB88-vdW": 0.69, "HSE06-D3(BJ)": 0.84, "ωB97M-V": 0.93, "spread": "0.24 eV (31%)"}, "reaction_energy_eV": {"r²SCAN+rVV10": -1.93, "rev-vdW-DF2": -1.78, "optB88-vdW": -1.92, "HSE06-D3(BJ)": -2.05, "ωB97M-V": -1.83, "spread": "0.27 eV (14%)"}, "vibrations": "calculated", "log10_prefactor_per_second_at_250_C": 10.8, "notes_on_the_results": {"doubts": ["Its top is that of an earlier step, on the one way that DFT traced back from its path's start, and another way might be lower."]}}, "log10_rate_of_the_fastest_reaction_per_site_per_second": {"r²SCAN+rVV10": [-10.8, -8.9, -7.6], "rev-vdW-DF2": [-12.0, -9.9, -8.5], "optB88-vdW": [-9.8, -8.1, -6.9], "HSE06-D3(BJ)": [-11.8, -9.6, -8.2], "ωB97M-V": [-12.8, -10.4, -8.9], "spread": [3.0, 2.3, 2.0]}}}, "inhibitor_layers": {"Ru(0001)": {"form": "a layer of C₆H₉ from hexyne, held by C–Ru bonds (hexyne → C₆H₉* + ½ H₂)", "molecules_in_the_cell": 5, "molecules_per_nm2": 3.2, "height_Å": 4.8, "bonds_to_the_face": {"C–Ru": {"for_each_molecule": 6.4, "mean_Å": 2.18}}, "share_of_the_face_hidden_from_above": 0.94, "widest_opening_from_above_Å": 0.9, "widest_opening_with_one_missing_Å": 1.8, "energy_of_adding_the_first_eV": {"r²SCAN+rVV10": -3.16, "rev-vdW-DF2": -2.88, "optB88-vdW": -2.71, "spread": "0.45 eV (14%)"}, "loss_by_H₂O": {"equation": "C₆H₉* + H₂O → hexyne + OH*", "doubts": ["Some of these results are doubtful; see the notes after them."], "top_eV": {"rev-vdW-DF2": 0.64, "optB88-vdW": 0.65}, "note": "In r²SCAN+rVV10 its top is crossed far faster than this, and the rate is set by the escape of what leaves.", "reaction_energy_with_the_by_product_adsorbed_eV": {"rev-vdW-DF2": -0.41, "optB88-vdW": -0.51}, "reaction_energy_with_the_by_product_in_the_gas_eV": {"r²SCAN+rVV10": 2.18, "rev-vdW-DF2": 2.01, "optB88-vdW": 1.82, "spread": "0.36 eV (17%)"}, "the_same_with_the_product_settled_to_a_lower_form_which_the_rates_do_not_use_eV": {"r²SCAN+rVV10": 1.91, "rev-vdW-DF2": 1.73, "optB88-vdW": 1.55, "spread": "0.36 eV (19%)"}, "vibrations": "calculated", "notes_on_the_results": {"doubts": ["A stretch of its way has no located saddle, and a higher one may lie there.", "The layer is crowded, in that its weakest molecule gains 1.7 eV less than a lone one in r²SCAN+rVV10. Any one molecule's loss can relieve that, so a fast loss may only thin the layer."]}}}, "HfO₂": {"no_layer": "No layer was built, since by r²SCAN+rVV10 the whole molecule leaves within a second even at 100 °C, and no reaction that was found would leave a lasting product within an hour at 1 kPa and up to 400 °C."}}, "precursor_on_a_full_layer": {"Ru(0001)": {"cell": "1.57 nm², with 175 atoms in the slab and its layer, 2×2 k-points and a cutoff of 510 eV", "not_searched": ["No attack on the inhibitor was searched, since none of the usual sorts suits it and this precursor."], "whole_molecule": {"held_by": "no bond or hydrogen bond, going by distances", "shortest_distances_Å": {"its H to an inhibitor's H": 2.05}, "height_of_its_Hf_above_the_undisturbed_layer's_highest_heavy_atom_Å": 3.3, "bader_charge_of_the_bound_molecule_e": 0.01, "binding_energy_eV": {"r²SCAN+rVV10": -0.85, "rev-vdW-DF2": -0.7, "optB88-vdW": -1.06, "spread": "0.36 eV (42%)"}, "vibrations": "estimated", "desorption": {"log10_rate_constant_per_second": {"r²SCAN+rVV10": [11.7, "at once", "at once"], "rev-vdW-DF2": ["at once", "at once", "at once"], "optB88-vdW": [9.1, 11.3, 12.8]}}}, "fastest_reaction_by_r²SCAN+rVV10_at_250_C": {"equation": "Hf(NEtMe)₄ → C₁₂H₃₁HfN₄* + H*, by C–H scission", "doubts": ["Some of these results are doubtful; see the notes after them."], "sort": "scission of one of its C–H bonds", "lengths_at_its_top_Å": {"C–H, parting": 1.54}, "barrier_eV": {"r²SCAN+rVV10": 2.0, "rev-vdW-DF2": 2.18, "optB88-vdW": 2.2, "spread": "0.20 eV (10%)"}, "top_eV": {"r²SCAN+rVV10": 1.15, "rev-vdW-DF2": 1.48, "optB88-vdW": 1.14, "spread": "0.34 eV (30%)"}, "reaction_energy_eV": {"r²SCAN+rVV10": 0.45, "rev-vdW-DF2": 0.85, "optB88-vdW": 0.58, "spread": "0.40 eV (89%)"}, "vibrations": "estimated", "log10_prefactor_per_second_at_250_C": 12.6, "notes_on_the_results": {"doubts": ["By r²SCAN+rVV10 at 250 °C its H could return within a second, so its rate holds only if that H is carried off."]}}, "log10_rate_of_the_fastest_reaction_per_site_per_second": {"r²SCAN+rVV10": [-16.3, -14.0, -12.4], "rev-vdW-DF2": [-20.3, -17.2, -15.1], "optB88-vdW": [-16.3, -14.0, -12.4], "spread": [4.0, 3.2, 2.7]}}}, "precursor_on_a_layer_with_one_molecule_missing": {"Ru(0001)": {"cell": "1.57 nm², with 160 atoms in the slab and its layer, 2×2 k-points and a cutoff of 510 eV", "not_searched": ["No attack on the inhibitor was searched, since none of the usual sorts suits it and this precursor."], "whole_molecule": {"held_by": "no bond or hydrogen bond, going by distances", "shortest_distances_Å": {"its H to an inhibitor's H": 2.23}, "height_of_its_Hf_above_the_undisturbed_layer's_highest_heavy_atom_Å": 3.7, "bader_charge_of_the_bound_molecule_e": 0.0, "binding_energy_eV": {"r²SCAN+rVV10": -0.76, "rev-vdW-DF2": -0.62, "optB88-vdW": -0.93, "spread": "0.31 eV (41%)"}, "vibrations": "estimated", "desorption": {"log10_rate_constant_per_second": {"r²SCAN+rVV10": [12.7, "at once", "at once"], "rev-vdW-DF2": ["at once", "at once", "at once"], "optB88-vdW": [10.7, 12.6, "at once"]}}}, "fastest_reaction_by_r²SCAN+rVV10_at_250_C": {"equation": "Hf(NEtMe)₄ → C₁₂H₃₁HfN₄* + H*, by C–H scission", "doubts": ["Some of these results are doubtful; see the notes after them."], "sort": "scission of one of its C–H bonds", "lengths_at_its_top_Å": {"C–H, parting": 1.91}, "barrier_eV": {"r²SCAN+rVV10": 0.99, "rev-vdW-DF2": 1.04, "optB88-vdW": 1.03, "spread": "0.05 eV (5%)"}, "top_eV": {"r²SCAN+rVV10": 0.23, "rev-vdW-DF2": 0.41, "optB88-vdW": 0.1, "spread": "0.31 eV (135%)"}, "reaction_energy_eV": {"r²SCAN+rVV10": -0.25, "rev-vdW-DF2": -0.03, "optB88-vdW": -0.3, "spread": "0.27 eV (108%)"}, "vibrations": "estimated", "log10_prefactor_per_second_at_250_C": 13.5, "notes_on_the_results": {"doubts": ["By r²SCAN+rVV10 at 250 °C its H could return within a second, so its rate holds only if that H is carried off.", "Its saddle wasn't followed down to the reactants and the products.", "Its product has a HfC₁₂H₃₁N₄ with no bond to the face or the layer. Whether that would stay wasn't calculated."]}}, "log10_rate_of_the_fastest_reaction_per_site_per_second": {"r²SCAN+rVV10": [-4.5, -4.3, -4.1], "rev-vdW-DF2": [-6.7, -6.1, -5.6], "optB88-vdW": [-3.0, -3.1, -3.1], "spread": [3.7, 3.0, 2.5]}}}, "comparison": {"about": "These are calculated steps on ideal slabs, and no forecast of whether or where a film grows, even where the methods agree. A rule that we built on such steps called 22 of 50 published cases of selective deposition rightly (44%), where always saying “no selectivity” gets 25. What follows comes from the same states as the rates above. The precursor's uptake is how often an empty site gains it for at least a second. Where the bound molecule stays that long, every collision is assumed to count, less any that a calculated saddle before that state turns back. Otherwise it's the collisions times the chance of its likeliest reaction that leaves its central atom there. It has a range where a product can fall back or carry that atom off, or where the whole molecule, if it ignored its neighbours, would fill most sites but leaves within a second, as the further step that uses that state up takes a second or no time. Where r²SCAN+rVV10 has a by-product leave within that second, its calculated exit is the further step, and gives no range. By our own criterion the inhibitor stays where a lone molecule takes the layer's form within 100 s at 100 Pa, and then can't return to the gas within a second. A form that loses an H to a metal, or an acidic one to a bare metallic nitride's N or a metal's adsorbed O (whose hop to the metal is assumed), stays instead unless it's over 0.2 eV uphill in free energy, with that H adsorbed or gone as H₂ at 0.1 Pa, and always where we lack the H's energy. The layer is then taken to be complete, unless heat removes one of its molecules, or takes one over the top of a scission on a metal (other than a β hydrogen's), within a second, which may only thin it, and the precursor then has no rate. Nor has it where a form that wouldn't last crosses such a top, or loses one of two fragments other than H, sooner than it returns to the gas. Otherwise, where no form stays the surface is taken to be clean, though a few molecules may still break there, and where only another form does, whose layer wasn't calculated, the precursor has no rate. A layer is full by our own cut-off on what a further molecule gains, and a missing molecule's site is as it was before the inhibitor came. Further bonds, cross-links and reactions of a molecule's leftover ligands are left out, and only a few sorts of loss were searched. A form that has given off a by-product is assumed not to return, though on a hydroxylated oxide it might, by taking a neighbouring OH's proton.", "the_inhibitor's_fate": {"Ru(0001)": {"note": "These leave out its decomposition, which has no calculated rate.", "r²SCAN+rVV10": ["stays unless it decomposes", "stays unless it decomposes", "stays unless it decomposes"], "rev-vdW-DF2": ["stays unless it decomposes", "stays unless it decomposes", "stays unless it decomposes"], "optB88-vdW": ["stays unless it decomposes", "stays unless it decomposes", "stays unless it decomposes"]}, "HfO₂": {"r²SCAN+rVV10": ["reacts too slowly to stay", "reacts too slowly to stay", "reacts too slowly to stay"], "rev-vdW-DF2": ["reacts too slowly to stay", "reacts too slowly to stay", "reacts too slowly to stay"], "optB88-vdW": ["reacts too slowly to stay", "reacts too slowly to stay", "reacts too slowly to stay"], "HSE06-D3(BJ)": ["reacts too slowly to stay", "reacts too slowly to stay", "reacts too slowly to stay"], "ωB97M-V": ["reacts too slowly to stay", "reacts too slowly to stay", "reacts too slowly to stay"]}}, "log10_of_the_precursor's_uptake_on_Ru(0001)_over_that_on_HfO₂": {"without the inhibitor": {"r²SCAN+rVV10": [0.0, 0.0, 0.0], "rev-vdW-DF2": [0.0, 0.0, 0.0], "optB88-vdW": [0.0, 0.0, 0.0], "spread": [0.0, 0.0, 0.0]}}, "at_250_C": {"the inhibitor": "By r²SCAN+rVV10, on Ru(0001) the inhibitor stays unless it decomposes, and on HfO₂ it reacts too slowly to stay. On Ru(0001) one more molecule would still lower the free energy, by about 0.1 eV, so a real layer may be denser, and may block better. On Ru(0001) no rate is given for the layer's loss by heat.", "without the inhibitor": "By r²SCAN+rVV10, on Ru(0001) the precursor binds by 3.9 eV and stays, and is assumed to be taken up at every collision, which is an upper limit, as any barrier on its way in is left out. On HfO₂ the precursor is taken up by reacting (O–H* + Hf(NEtMe)₄ → O–Hf(NEtMe)₃* + HNEtMe), at about 10^4 s⁻¹. Its calculated uptake is within tenfold on the two by all 3 methods. It's over 1 s⁻¹ on both by all 3 methods."}}, "run_times": {"about": "Measured hours of all the calculations that this pair draws on, most of which other records share. A card is a GPU.", "programs": ["dft", "dft", "PET-MAD-S 1.6.0", "simple-dftd3 1.7"], "r²SCAN+rVV10": {"core_hours": 1583.52}, "rev-vdW-DF2": {"core_hours": 159.26}, "optB88-vdW": {"core_hours": 176.46}, "HSE06-D3(BJ)": {"core_hours": 8.83, "card_hours": 0.1}, "ωB97M-V": {"core_hours": 22.16, "card_hours": 0.23}, "searches, and other runs": {"core_hours": 477.76, "card_hours": 0.22}}}